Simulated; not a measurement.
{"formula": "Fe7Ni3", "space_group": "C2/m", "property": "electric field gradients and quadrupole couplings", "method": {"name": "r²SCAN", "program": "our DFT code", "known_error": "In our tests on 74 crystals, none a known magnet or with a U, 83 quadrupole couplings lay typically 10% from the measured ones, but small ones can be far off, and in four salts with nearly degenerate d orbitals Fe's Mössbauer splittings were mostly 1.6 to 3 times too large."}, "notes": ["The gradients are for atoms at rest. Vzz is the tensor's principal value of largest size. A coupling is the size of eQVzz/h, for the isotope's tabulated quadrupole moment Q (Stone, IAEA, INDC(NDS)-0833, 2021). A site's number counts its element's sites in the structure's order.", "The gradients are those of the magnetic state, whose order, uneven filling of the orbitals or slight distortion can give a site a gradient or an asymmetry that the structure's symmetry forbids. Where it makes a site's atoms differ, the largest is given. An NQR line leaves out the hyperfine field of that order, which would split it.", "The remaining notes are on the crystal's structure and ground state.", "r²SCAN puts the magnetic metals Cr, Fe and Co too low in energy beside many of their compounds, so one that has been made can seem unstable, most of all where that element is among its competing phases.", "r²SCAN can give a metal moments that are too large, or that the real one lacks, and can choose the wrong order."], "caution": "Some of these results are doubtful; see the notes after them.", "values": {"sites": {"Fe1": {"Vzz_1e21_V_per_m2": -2.12, "asymmetry": 0.27}, "Fe2": {"Vzz_1e21_V_per_m2": 2.54, "asymmetry": 0.15}, "Fe3": {"Vzz_1e21_V_per_m2": 4.28, "asymmetry": 0.51}, "Fe4": {"Vzz_1e21_V_per_m2": 3.67, "asymmetry": 0.65}, "Ni1": {"Vzz_1e21_V_per_m2": 0.8, "asymmetry": 0.42, "Vzz_axis": "at 56° to its shortest bond (to Fe)", "isotope": "61Ni", "quadrupole_coupling_size_MHz": 3.15, "highest_NQR_line_MHz": 1.62}, "Ni2": {"Vzz_1e21_V_per_m2": -2.67, "asymmetry": 0.1, "Vzz_axis": "at 41° to its shortest bond (to Fe)", "isotope": "61Ni", "quadrupole_coupling_size_MHz": 10.5, "highest_NQR_line_MHz": 5.25}}}, "structure": {"cell": {"a": 14.344, "b": 2.9, "c": 5.651, "beta": 101.34}, "sites": [["Fe", "2a", 0, 0, 0], ["Fe", "4i", 0.2005, 0, 0.6023], ["Fe", "4i", 0.3982, 0, 0.1984], ["Fe", "4i", 0.4002, 0, 0.7007], ["Ni", "2c", 0, 0, 0.5], ["Ni", "4i", 0.1978, 0, 0.103]], "relaxed_in": "r²SCAN", "starting_structure": "a calculated one from the Alexandria database"}, "ground_state": {"method": "r²SCAN", "program": "our DFT code", "energy_above_hull_meV_per_atom": 39, "magnetic_order": "ferromagnetic"}, "notes_on_the_results": {"notes": ["By Löwdin's projections, Ni1's d orbitals hold 8.74 electrons, and dxy + dx²−y² − (dxz + dyz)/2 − dz² is +0.05, with z along the axis of Vzz; Ni2's d orbitals hold 8.79 electrons, and dxy + dx²−y² − (dxz + dyz)/2 − dz² is −0.05, with z along the axis of Vzz. These counts move charge from anions to cations, so they compare only between sites with like neighbours, and to about 0.03 electron. A positive imbalance makes Vzz more positive, but uneven p orbitals, which aren't counted, often outweigh it.", "The gradient at Ni1 and Ni2 is less sure than the known error says. In our repeats of gradients over 0.3 × 10²¹ V/m² that passed our other checks, our DFT code's and VASP's sizes differed by over a quarter at 17 of 48 sites of Ni and 12 of 44 of Ir, against 4% of all others.", "At Fe1, Fe2, Fe3 and Fe4, a coarser mesh of k-points may change the gradient by up to a quarter, or by 0.04 × 10²¹ V/m² where it is small.", "The remaining notes are on the crystal's structure and ground state.", "The crystal's relaxation moved far from the starting structure."]}, "run_times": {"this_property": ["Our DFT code, r²SCAN single point with electric field gradients, 2 runs (10 atoms, spin-polarised): 3.1 min (1,920 k-points) and 5.8 min (3,600 k-points) on 16 vCPUs (AMD EPYC).", "Our DFT code, r²SCAN single point (10 atoms, 864 k-points, spin-polarised): 99 s on 16 vCPUs (AMD EPYC).", "Together these used 2.8 vCPU-hours."]}}